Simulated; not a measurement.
{"property": "capture of carriers at a defect's level", "host": "α-Al₂O₃", "formula": "Al2O3", "space_group": "R-3c", "defect": "Ge on a site of Al next to an interstitial H", "symbol": "Ge_Al–H_i", "level": "(+1/0)", "method": "Every value is calculated by DFT, and not measured, in our plane-wave PAW DFT code. Each is under its method's name: the screened hybrid HSE06; DD-r²SCAN, which is r²SCAN with a share of 1/ε∞ = 0.322 of unscreened exact exchange; the middle-range hybrid HISS; or plain r²SCAN, whose gap is too narrow. The cell has 190 sites, on r²SCAN's lattice, with one mean-value k-point and smooth cutoffs centred on 510 eV (HSE06 and HISS) and 540 eV (DD-r²SCAN and r²SCAN). Each charge's start came from a search of many sites, shapes and spins in r²SCAN and HSE06, on an earlier build. HSE06 relaxed those starts. To find two states that a downhill path joins, one charge's structure is then given the other charge and relaxed. Each method relaxed both states at those spins, and followed each along the line through the minima, with closed shells kept unpolarised. Lower electronic states were searched for at both minima's structures, and not at the other points. The points take a looser SCF tolerance than the default, which moved a test's energy by under 0.2 meV. Where the carrier leaves its orbital on the defect, the difference of the two curves is extended as a straight line. Levels have Kumagai and Oba's correction (Phys. Rev. B 89, 195205), and count from that method's own band edges. The ions beyond the cell are added, as a second vibration that a point charge displaces, to the relaxation energies, Huang–Rhys factors, light, barriers and cross-sections. Cross-sections follow Alkauskas, Yan and Van de Walle (Phys. Rev. B 90, 075202), on each method's anharmonic curves. All take HSE06's electron–phonon coupling with the bands within 26 meV of the edge, uncorrected for the cell's charge, and a point charge's Sommerfeld factor at HSE06's harmonic mean mass. That analysis is by our own code. There is no spin–orbit coupling, dispersion term, vibrational entropy or narrowing of the gap by vibrations.", "lab_check": {"result": "This kind missed most of the marks that were set before it was compared with measurements. Only its levels passed. The figures are HSE06's, mostly for Si, Ge and GaN, and no gate oxide or silicon nitride was checked.", "levels": "Passed in HSE06 and DD-r²SCAN, and missed in the other two. 55 of 57 were found, and missed by 0.13 eV on average (10% of the gap), and by up to 0.67. DD-r²SCAN's missed by 0.13, HISS's by 0.18 and r²SCAN's by 0.28. Differences within a host missed by 0.14 eV, which is 90% of their mean size, though those over 0.2 eV had the right sign in 93% of pairs. The only three in oxides (Ga₂O₃ and ZnO) were all about 0.4 eV too shallow (34 to 71% of their depth). HSE06's gaps of GaN and AlN are 8% too narrow, and the other hybrids' 5 to 16% too wide. Oxides' gaps may be further off.", "relaxation_energies": "Missed. 20 were too large by 0.17 eV on average (53% of the measured mean), as an offset and not a factor, and the other hybrids' were larger still. In GaN about 0.07 eV of that comes from how the measured ones are defined. Changes within a host were good to 28%, and those over 0.1 eV had the right sign in 96% of pairs. Ten phonon energies were 37% too low, largely as they leave out the ions beyond the cell.", "light": "Missed. All 16 energies were too low, by 0.45 eV on average (17%; DD-r²SCAN's missed by 12% and HISS's by 11%) and by up to 1.3 in ZnO, though changes over 0.2 eV within a host all had the right sign. Ten widths in GaN were within 11% on average, but their order was unreliable.", "cross_sections": "Missed badly. 30 of 44 got a value. The 16 that release under three times their relaxation energy were off by a median factor of 10, and by up to 10⁵. The other 14 were off by a median factor of about 6,000, and by up to 10¹⁰ or more, nearly all too low, as were all 7 at attractive centres.", "barriers": "Missed. The cross-sections' own had a value for only 11, which missed by 0.02 eV on average, or as much as their size. Of the 16 classical barriers on the curves, 8 were under 0.1 eV, and the rest were 0.12 to 2.3 eV. So a high barrier or a small cross-section here doesn't show that the real capture is slow."}, "known_error": "A random sample, of 69 levels of 25 defects, was repeated in HSE06 in a cell about twice as large, at one k-point. In gaps over 2 eV the levels moved by 0.3% of the gap on average, the relaxation energies by 1.5% of their mean and the barriers by 5% of theirs. In narrower gaps those were 1.3%, 7% and 27%, the last mostly in a few cases. Cross-sections typically moved under twofold, but at worst by over 10⁵ (in Ge). By the later, fuller set of those repeats, about one in nine distances between the minima, and one in seven Huang–Rhys factors, moved by 10% or more. Searching 26 crossings in all coordinates changed their barriers by about 20% of their mean, and lowered 5 by over 0.1 eV. In a small cell, VASP's HSE06 repeated 172 sums of the two relaxation energies to 0.3% of their mean in the wider gaps, and to 0.5% in the narrower. In one more it ended in another electronic state, and was 55% higher. A barrier that rests on an extended curve is rough. Searching 61 defects again, with three times the random moves, found a lower state at 7 of their 183 stable charges (4%).", "definitions": "Q is the mass-weighted distance along the straight line from the higher charge's minimum (x = 0) to the lower's (x = 1). A charge's relaxation energy is its energy at the other's structure above its own minimum. Its phonon energy is from the cell's curvature along Q about that minimum, and its Huang–Rhys factor counts the phonons in its relaxation. A barrier on the curves is the least classical energy at which the two states meet, with the carrier at its band's edge. Tunnelling or a crossing off the line can make a real activation energy far lower, and a repulsive centre's field adds to it. Marcus's is (released − λ)²/4λ, for the mean relaxation energy λ, where the two are within twofold. A capture is inverted if it releases more than the final charge's relaxation energy. Light's energies are vertical ones, between the level and that band's edge. They're given where they lie in the gap and both charges keep the carrier on the defect, and don't show that it glows. A width is at half height, for a Gaussian. It takes one vibration along the line for all those in the cell, and so is narrower than they would give wherever soft and stiff ones both take part. A cross-section is for direct capture by many phonons alone, into one final structure, and is the coefficient over √(3kT/m), with the density-of-states mass. It leaves out capture through excited or hydrogen-like states, other vibrations, Auger capture and light, so a real one can be far larger. The carrier is taken to be in its band, though many oxides trap holes by themselves. A host's atom between the sites, with an empty site beside it, has sometimes just swung aside by about 1 Å, with its bonds whole. A small v is a vacancy.", "notes_with_values_in_HSE06_unless_they_name_another_method": ["Some of these results are doubtful; see the notes after them."], "band_gap_eV": {"HSE06": 8.11, "DD-r²SCAN": 10.15, "HISS": 9.45, "r²SCAN": 7.15}, "level_above_valence_band_eV": {"HSE06": 4.66, "DD-r²SCAN": 5.89, "HISS": 5.36, "r²SCAN": 3.93}, "distance_between_the_minima_u½Å": {"HSE06": 1.75, "DD-r²SCAN": 1.85, "HISS": 1.83, "r²SCAN": 1.72}, "longest_move_of_an_atom_Å": {"HSE06": 0.2, "DD-r²SCAN": 0.24, "HISS": 0.23, "r²SCAN": 0.2}, "part_of_each_relaxation_energy_from_ions_beyond_the_cell_eV": 0.39, "states": [{"charge": 1, "net_spin_μB": 1, "structure_in_HSE06": "One H lies between the sites, with 1 O at 0.99 Å. One Ge lies on a 6-fold site of Al, with 5 O at 1.82 to 2.14 Å. Those two atoms are 3.36 Å apart.", "relaxation_energy_eV": {"HSE06": 1.61, "DD-r²SCAN": 1.77, "HISS": 1.78, "r²SCAN": 1.55}, "phonon_energy_meV": {"HSE06": 60, "DD-r²SCAN": 61, "HISS": 62, "r²SCAN": 59}, "Huang_Rhys_factor": {"HSE06": 24.0, "DD-r²SCAN": 26.0, "HISS": 26.0, "r²SCAN": 23.0}}, {"charge": 0, "net_spin_μB": 0, "structure_in_HSE06": "One H lies between the sites, with 1 O at 0.98 Å. One Ge lies on a 6-fold site of Al, with 6 O at 1.94 to 2.49 Å. Those two atoms are 3.41 Å apart.", "relaxation_energy_eV": {"HSE06": 1.73, "DD-r²SCAN": 1.88, "HISS": 1.91, "r²SCAN": 1.66}, "phonon_energy_meV": {"HSE06": 60, "DD-r²SCAN": 60, "HISS": 61, "r²SCAN": 60}, "Huang_Rhys_factor": {"HSE06": 26.0, "DD-r²SCAN": 28.0, "HISS": 28.0, "r²SCAN": 25.0}}], "electron_capture": {"reaction": "Ge_Al–H_i(+1) + e⁻ → Ge_Al–H_i(0)", "centre": "attractive", "energy_released_eV": {"HSE06": 3.45, "DD-r²SCAN": 4.26, "HISS": 4.09, "r²SCAN": 3.22}, "Marcus's_barrier_eV": {"HSE06": 0.48, "DD-r²SCAN": 0.82, "HISS": 0.68, "r²SCAN": 0.41}, "emitted_light_eV": {"HSE06": 1.73, "DD-r²SCAN": 2.38, "HISS": 2.18, "r²SCAN": 1.56}, "its_width_at_0_K_eV": {"HSE06": 0.82, "DD-r²SCAN": 0.85, "HISS": 0.87, "r²SCAN": 0.81}, "absorbed_light_that_frees_the_carrier_eV": {"HSE06": 5.06, "DD-r²SCAN": 6.03, "HISS": 5.87, "r²SCAN": 4.77}, "doubts_on_the_cross_section": "An attractive centre often captures much faster through its hydrogen-like states.", "direct_multiphonon_cross_section_at_300_K_cm²": {"HSE06": 6.6e-17, "DD-r²SCAN": 1.4e-19, "HISS": 2e-18, "r²SCAN": 2e-16}, "its_range_among_the_hybrids_in_decades": 2.7, "in_HSE06": {"coupling_eV_per_u½Å": 0.1, "coupling_taken_at": "Ge_Al–H_i(0)", "Sommerfeld_factor_at_300_K": 10.0, "coefficient_at_300_K_cm³_per_s": 1.3e-09, "cross_section_cm²": {"150 K": 6.6e-17, "450 K": 1.2e-16}, "its_activation_energy_near_300_K_eV": 0.02}}, "hole_capture": {"reaction": "Ge_Al–H_i(0) + h⁺ → Ge_Al–H_i(+1)", "centre": "neutral", "energy_released_eV": {"HSE06": 4.66, "DD-r²SCAN": 5.89, "HISS": 5.36, "r²SCAN": 3.93}, "barrier_on_the_curves_eV": {"DD-r²SCAN": "over 2.5", "HISS": "over 2.5"}, "Marcus's_barrier_eV": {"HSE06": 1.35, "DD-r²SCAN": 2.26, "HISS": 1.67, "r²SCAN": 0.84}, "emitted_light_eV": {"HSE06": 3.05, "DD-r²SCAN": 4.12, "HISS": 3.58, "r²SCAN": 2.38}, "its_width_at_0_K_eV": {"HSE06": 0.76, "DD-r²SCAN": 0.79, "HISS": 0.8, "r²SCAN": 0.74}, "absorbed_light_that_frees_the_carrier_eV": {"HSE06": 6.39, "DD-r²SCAN": 7.77, "HISS": 7.27, "r²SCAN": 5.59}, "direct_multiphonon_cross_section_at_300_K_cm²": {"HSE06": "under 1e-24", "DD-r²SCAN": "under 1e-24", "HISS": "under 1e-24", "r²SCAN": 1.9e-22}, "in_HSE06": {"coupling_eV_per_u½Å": 0.039, "coupling_taken_at": "Ge_Al–H_i(+1)", "Sommerfeld_factor_at_300_K": 1.0}}, "agreement_between_methods": {"the_level_lies": {"in the gap's upper half": "HSE06, DD-r²SCAN, HISS and r²SCAN"}, "the_lower_barrier_on_the_curves_is": {"the electron's": "HSE06, DD-r²SCAN, HISS and r²SCAN"}, "the_electron's_capture_is": {"inverted": "HSE06, DD-r²SCAN, HISS and r²SCAN"}, "the_hole's_capture_is": {"inverted": "HSE06, DD-r²SCAN, HISS and r²SCAN"}, "range_of_λ_among_the_hybrids_as_percent_of_its_mean": 10}, "atoms_in_HSE06": {"orbital_that_takes_the_carrier": "By Löwdin's projections at x = 0.5 and one k-point, which can make like atoms differ, it has 45% on Ge1 (mostly s), 12% on O5 (mostly p), 12% on O4 (mostly p), 7% on O7 (mostly p), 6% on O3 (mostly p) and 6% on O8 (mostly p), and 1% on the half of the atoms that is furthest from the defect.", "bonds_and_near_distances_that_change_most_Å_from_+1_to_0": ["O5–Ge1 1.939 → 2.101", "O7–Ge1 2.135 → 2.290", "O8–Ge1 2.143 → 2.280", "O4–Ge1 1.926 → 2.062", "O3–Ge1 1.820 → 1.936", "Al4–O5 1.942 → 1.848"], "columns": "atom | place at x = 0, in Å from the defect's middle | move to x = 1, in Å | moments at x = 0 and 1, in μB | Bader charges likewise", "nearest_atoms": ["O1 | -0.64 -0.15 0.48 | 0.00 0.02 0.01 | 0.04 0.00 | -1.54 -1.54", "O2 | -2.09 -0.36 2.45 | 0.00 0.00 0.01 | 0.01 0.00 | -1.70 -1.71", "O3 | 2.78 -0.17 -1.95 | 0.13 0.01 0.00 | 0.05 0.00 | -1.57 -1.62", "O5 | 0.08 1.21 -1.98 | -0.11 0.17 -0.04 | 0.12 0.00 | -1.59 -1.67", "Al1 | -1.39 -1.77 1.14 | 0.01 0.01 0.00 | 0.00 0.00 | 2.59 2.58", "O6 | 0.31 1.20 2.43 | 0.00 0.00 0.01 | 0.00 0.00 | -1.72 -1.72", "O7 | 1.82 1.01 0.31 | 0.04 0.03 0.07 | 0.08 0.00 | -1.64 -1.67", "O8 | 1.76 -1.58 0.31 | 0.02 -0.05 0.06 | 0.08 0.00 | -1.64 -1.67", "Al2 | -1.40 1.19 -0.69 | 0.02 0.01 -0.02 | 0.01 0.00 | 2.59 2.59", "O9 | -3.00 1.01 0.24 | 0.01 0.00 0.00 | 0.00 0.00 | -1.72 -1.72", "Al3 | -1.34 1.13 3.33 | 0.01 0.00 0.00 | 0.00 0.00 | 2.59 2.58", "Al4 | -1.34 1.13 -3.31 | 0.00 0.03 0.00 | 0.01 0.00 | 2.59 2.58"]}, "curves_in_HSE06": {"columns": "x | Q in u½Å | the cell's energy in eV above its own minimum, of Ge_Al–H_i(+1) | of Ge_Al–H_i(0). Brackets mark a point that the curve leaves out, as one charge's electrons are changing their state there or before it, and a dash one that wasn't obtained.", "points": ["-1.35 | -2.37 | 2.596 | (6.132)", "-1.00 | -1.75 | 1.407 | (4.793)", "-0.67 | -1.17 | 0.609 | 3.526", "-0.33 | -0.58 | 0.147 | 2.331", "0.00 | 0.00 | 0.000 | 1.330", "0.25 | 0.44 | 0.081 | 0.749", "0.50 | 0.87 | 0.316 | 0.332", "0.75 | 1.31 | 0.698 | 0.082", "1.00 | 1.75 | 1.215 | 0.000", "1.33 | 2.32 | 2.076 | 0.137", "1.68 | 2.94 | 3.244 | 0.592", "2.06 | 3.60 | 4.679 | 1.390", "2.46 | 4.31 | 6.418 | 2.586"]}, "host_crystal": {"primitive_cell_Å": ["-4.7596 0.0000 0.0000", "2.3798 -4.1219 0.0000", "-2.3798 1.3740 4.3321"], "supercell_matrix": [[-2, -3, -1], [0, 2, -1], [3, 0, -1]], "nearest_image_Å": 12.7, "means_over_directions_in_r²SCAN": {"optical_permittivity": 3.1, "static_permittivity": 10.1, "mean_longitudinal_optical_phonon_meV": 108}, "masses_of_one_band_and_valley_in_HSE06": {"electron": {"density_of_states": 0.38, "harmonic_mean": 0.38}, "hole": {"density_of_states": 2.1, "harmonic_mean": 0.9}}}, "notes_on_the_results": {"notes_with_values_in_HSE06_unless_they_name_another_method": ["Ge_Al–H_i(+1) is never the lowest charge (a negative U), by at least 0.58 eV: +2 and 0 are equal at 4.58 eV from the valence band's edge.", "This Ge_Al–H_i(0) lies 0.66 eV above the lowest that was found at that charge, and so is metastable. The level between the two charges' lowest states is at 4.00 eV from the valence band's edge."]}, "run_times": ["HSE06 relaxation and search for lower electronic states in our DFT code, 4 runs (191 atoms): 21 to 24 s each on one H100.", "HSE06 in our DFT code: both charges' relaxations, the points of both curves, and the searches for lower electronic states (191 atoms): 152 s on one H100.", "HSE06 relaxation of the perfect supercell, and band edges in the primitive cell, in our DFT code (190 atoms): 22 s on one H200.", "HSE06 electron–phonon couplings with the band edges in our DFT code (191 atoms): 108 s on one H100.", "DD-r²SCAN in our DFT code: both charges' relaxations, the points of both curves, and the searches for lower electronic states (191 atoms): 178 s on one H100.", "DD-r²SCAN relaxation of the perfect supercell, and band edges in the primitive cell, in our DFT code (190 atoms): 14 s on one H200.", "HISS in our DFT code: both charges' relaxations, the points of both curves, and the searches for lower electronic states (191 atoms): 264 s on one H100.", "HISS relaxation of the perfect supercell, and band edges in the primitive cell, in our DFT code (190 atoms): 28 s on one H200.", "r²SCAN in our DFT code: both charges' relaxations, the points of both curves, and the searches for lower electronic states (191 atoms): 663 s on 32 vCPUs (AMD EPYC 9755).", "r²SCAN relaxation of the perfect supercell, and band edges in the primitive cell, in our DFT code (190 atoms): 12 s on 32 vCPUs (AMD EPYC)."]}